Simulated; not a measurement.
{"formula": "Ca2SnBr6", "space_group": "R-3m", "property": "Mössbauer parameters", "of": {"nucleus": "119Sn"}, "method": {"name": "r²SCAN+rVV10", "program": "dft", "known_error": "In our tests its isomer shifts missed 27 measured ones by 0.12 mm/s on average, and its splittings were typically a quarter off, and too large for tin(II)."}, "notes": ["The parameters are for atoms at rest. Velocities are for the γ ray of 23.87 keV. The splitting has the sign of eQVzz, for the excited level's tabulated quadrupole moment Q of −132 mb (Stone, IAEA, INDC(NDS)-0833, 2021).", "The isomer shift is against CaSnO₃ or SnO₂, from the density at the nucleus by a straight line that is fitted to the measured shifts of 27 sites. How well it ranks similar crystals hasn't been tested.", "Spin–orbit coupling is left out, which can move the gradients at and beside Sn. In our tests it moved some heavy elements' by next to nothing, and Bi's in Bi₂Se₃ by over half.", "The remaining notes are on the crystal's structure and ground state.", "The gap of a halide in r²SCAN+rVV10 is typically 25 to 35% too narrow, by our tests."], "structure": {"cell": {"a": 4.246, "c": 56.583}, "sites": [["Ca", "6c", 0, 0, 0.445], ["Sn", "3a", 0, 0, 0], ["Br", "6c", 0, 0, 0.0843], ["Br", "6c", 0, 0, 0.1943], ["Br", "6c", 0, 0, 0.3032]], "relaxed_in": "r²SCAN+rVV10", "starting_structure": "a calculated one, made by putting other elements into a structure from the Materials Project or the Crystallography Open Database and relaxing it with the learned potential PET-OMat"}, "values": {"sites": {"Sn": {"isomer_shift_mm_per_s": 4.27, "quadrupole_splitting_mm_per_s": -0.12, "Vzz_1e21_V_per_m2": 1.43, "asymmetry": 0, "Vzz_axis": "along c"}}}, "ground_state": {"method": "r²SCAN+rVV10", "program": "dft", "energy_above_hull_meV_per_atom": 19, "magnetic_order": "none"}, "notes_on_the_results": {"notes": ["By Löwdin's projections, Sn's valence shell holds 1.98 s and 1.44 p electrons, of which the p orbital along the axis of Vzz holds 0.47 electrons, and the two across it 0.49 each on average. These counts move charge from anions to cations, so they compare only between sites with like neighbours, and to about 0.03 electron. In our tests an imbalance of under 0.2 electron followed the gradient poorly. In a few test crystals an s electron was worth about +3.6 mm/s of shift, and a p electron −0.4."]}, "run_times": {"this_property": ["r²SCAN+rVV10 single point with electric field gradients (9 atoms, 169 k-points): 22 s on 4 vCPUs (Intel Xeon).", "r²SCAN+rVV10 single point (9 atoms, 169 k-points): 32 s on 4 vCPUs (Intel Xeon).", "Together these used 3.6 vCPU-minutes."]}}